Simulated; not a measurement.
{"formula": "Cu2MoO4", "space_group": "Fd-3m", "property": "relaxed structure and formation energy", "method": {"name": "r²SCAN", "program": "dft", "known_error": "On oxides and halides in our tests, it missed measured formation enthalpies by 0.07 eV per atom and volumes by 1% on average. Its competing phases and elements may have used one too. Put on one zero, their energies agreed within 0.13 meV per atom in nine of ten, but about one magnetic run in fifty ended in another state."}, "notes": ["A learned potential took the relaxation's first steps, and DFT finished it. No distortion of lower symmetry was looked for, except any that an order of spins or orbitals brings, so the crystal may be unstable against one.", "The hull is built from a list of measured and predicted phases of these elements, in the same method. Most of those were relaxed by a learned potential and then loosely by DFT, which in a few left the potential's cell as it was.", "In our tests the cohesive energies of 22 transition metals missed by 0.4 eV per atom on average, and a compound carries its elements' errors in proportion.", "The formation energy is relative to fcc Cu, bcc Mo and O₂ molecules.", "Our list of phases has no other structure of this formula, so none was compared.", "r²SCAN binds monovalent Cu in oxides too weakly against divalent Cu and the metal, by about 0.1 eV for each Cu atom in our test against measurement. So it makes Cu₂O unstable against CuO and Cu, though the real one is stable.", "r²SCAN puts Cu's and Ag's filled d levels too high, so such a compound's gap is typically 0.8 to 1.5 eV too narrow, and can close."], "caution": "Some of these results are doubtful; see the notes after them.", "values": {"formation_energy_eV_per_atom": -1.31, "energy_above_hull_meV_per_atom": 104, "cohesive_energy_eV_per_atom": 4.85, "band_gap_eV": 1.03, "gap_is_direct": true, "least_direct_gap_eV": 1.03, "density_g_per_cm3": 6.04, "volume_Å3_per_atom": 11.27, "magnetic_order": "none", "dimensions_of_bonding": 3, "is_polar": false, "nearest_neighbours_Å": {"Mo–O": 1.81, "Cu–O": 2.17}, "neighbours": {"Cu": "6 O at 2.17 Å [CuO₆ octahedron]", "Mo": "4 O at 1.81 Å [MoO₄ tetrahedron]", "O": "1 Mo at 1.81 Å and 3 Cu at 2.17 Å"}, "shortest_distances_of_other_pairs_Å": {"Cu–Cu": 3.03, "Cu–Mo": 3.56, "Mo–Mo": 3.71}, "lowest_mixture_of_other_formulas": [{"formula": "CuMoO4", "space_group": "P-1", "share_of_atoms": 0.857, "formation_energy_eV_per_atom": -1.65, "structure_is_from": "the Materials Project"}, {"formula": "Cu", "share_of_atoms": 0.143}], "energy_above_that_mixture_meV_per_atom": 104}, "structure": {"origin_choice": 2, "cell": {"a": 8.577}, "sites": [["Cu", "16c", 0, 0, 0], ["Mo", "8b", 0.375, 0.375, 0.375], ["O", "32e", 0.2531, 0.2531, 0.2531]], "relaxed_in": "r²SCAN", "before_relaxation": {"source": "a calculated one from the Open Quantum Materials Database", "space_group": "Fd-3m", "origin_choice": 2, "cell": {"a": 8.595}, "sites": [["Cu", "16c", 0, 0, 0], ["Mo", "8b", 0.375, 0.375, 0.375], ["O", "32e", 0.2528, 0.2528, 0.2528]]}}, "notes_on_the_results": {"notes": ["In a separate calculation of its elastic constants at 0 K, a strain lowered the structure's energy, so it came out mechanically unstable. These values are for it undistorted.", "The relaxed crystal is itself among the listed phases, one built by analogy with a form of Ag₂MoO₄.", "No lower state came from starting with parallel or opposed spins.", "The band gap is direct, at Γ."]}, "run_times": {"relaxation_and_ground_state": ["The learned potential PET-MAD, first guess at the structure, which DFT may not use (14 atoms): 16 s on 4 vCPUs (Intel Xeon).", "r²SCAN single point, 4 runs (14 atoms): from 5 s (4×4×4 k-mesh, light settings) to 10 s (4×4×4 k-mesh, spin-polarised) on 4 vCPUs (AMD EPYC), summing to 31 s.", "r²SCAN relaxation (14 atoms, 4×4×4 k-mesh, 5 steps): 10 s on 4 vCPUs (AMD EPYC).", "r²SCAN single point with band energies, 2 runs (14 atoms, 4×4×4 k-mesh): 9 s (bands at 15 k-points) and 11 s (bands at 32 k-points) on 4 vCPUs (AMD EPYC).", "Together these used 5.1 vCPU-minutes."]}}